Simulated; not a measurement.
{"formula": "YbB4", "space_group": "P4/mbm", "property": "orbital make-up of the electronic states", "method": {"name": "r²SCAN, with Löwdin's projections of the states", "program": "our DFT code", "known_error": "In our tests on 61 crystals, our DFT code and VASP agreed within 0.05 eV on a centre and 1 point on a share nine times in ten, but another choice of orbitals often changes a share by 10 to 60% of itself, and typically moves a centre by 0.1 eV, or by 0.3 for an early metal's d and 0.7 for a metal's p."}, "notes": ["Our DFT code projects the states on free atoms' orbitals, made orthogonal by Löwdin's method, and our own script averages over energy, so counts and shares are approximate.", "A shell's centre is the mean energy of the middle 80% of its filled states, over all its element's atoms, and its marks are the means around their 10% and 90% points. Its count includes its share of the bonds, so a formally empty shell has one too.", "Energies are from the Fermi level, and states are counted down to −12 eV, or −17 for Yb 5d and B 2p. A shell may have gaps between its marks, so its centre is a mean and needn't be a level. Weight in a distant band can pull a mark far out, and the centre too.", "Densities of states are of both spins, and are converged to about 5%, except beside narrow peaks and in dips. Those at the Fermi level are averaged over about 0.1 eV, so beside a steep edge they take in its tail.", "The rest of the states lies in shells that aren't named, such as most elements' outer s, or in no orbital, as between the atoms. Most metals' empty p shells aren't projected on, so their neighbours' counts and shares take in part of that weight.", "The d shell of Yb is wide enough to take in part of the neighbours' states, so its weight in the filled states and at the Fermi level can be too high.", "These states are calculated without spin–orbit coupling, which would split Yb 4f.", "The remaining notes are on the crystal's structure and ground state.", "r²SCAN binds trivalent Yb too weakly, by about 0.6 eV for each Yb atom beyond its usual error, and divalent YbCl₂ by 0.4, in our tests against measurement. It also puts Yb's filled 4f levels too high, which narrows the gap of a compound of divalent Yb or closes it."], "caution": "The crystal's structure or ground state is in some doubt; see the notes after the results.", "structure": {"cell": {"a": 7.084, "c": 4.006}, "sites": [["Yb", "4g", 0.1847, 0.6847, 0], ["B", "4e", 0, 0, 0.203], ["B", "4h", 0.4134, 0.9134, 0.5], ["B", "8j", 0.0372, 0.1762, 0.5]], "relaxed_in": "r²SCAN", "starting_structure": "a calculated one from the Materials Project"}, "values": {"filled_shells": {"Yb 5d": {"electrons_per_atom": 1.6, "centre_eV": -4.96, "lower_mark_eV": -11.2, "upper_mark_eV": -0.7}, "Yb 4f": {"electrons_per_atom": 13.6, "centre_eV": -0.6, "lower_mark_eV": -0.9, "upper_mark_eV": -0.3}, "B 2p": {"electrons_per_atom": 2.4, "centre_eV": -4.83, "lower_mark_eV": -10.6, "upper_mark_eV": -1.5}}, "states_at_the_fermi_level_per_eV_per_atom": 0.47, "mean_states_per_eV_per_atom_in_ranges_from_the_fermi_level": {"−1.5 to 0 eV": 1.93, "−0.3 to 0 eV": 0.67, "0 to 0.3 eV": 0.25, "0 to 1.5 eV": 0.15}, "shares_at_the_fermi_level_percent": {"Yb 4f": 77, "B 2p": 13, "Yb 5d": 9, "the rest": 1}, "states_at_the_fermi_level_per_eV_per_atom_of_its_element": {"Yb 5d": 0.2, "Yb 4f": 1.81, "B 2p": 0.075}}, "ground_state": {"method": "r²SCAN", "program": "our DFT code", "energy_above_hull_meV_per_atom": 0, "magnetic_order": "antiferromagnetic", "kind_of_order_is_decided_in_this_method": false}, "notes_on_the_results": {"notes": ["Within 1.5 eV of the Fermi level the density of states, per eV and atom and averaged over about 0.1 eV, is highest (6.47) at −0.65 eV. It stays above half of that from −0.83 to −0.53 eV. Within 1.5 eV of the Fermi level it is lowest (0.092) at +1.25 eV.", "The remaining notes are on the crystal's structure and ground state.", "The magnetic order is undecided, since the lowest states are too close to rank with confidence. DFT often gives a metal weak moments that the real one lacks, so this one's may not be real.", "Spin–orbit coupling takes the ground state's density of states at the Fermi level from 0.47 to 0.77 per eV per atom. So large a change may come from a sharp peak, and is then unreliable.", "Spin–orbit coupling takes the ground state's largest spin moment from 0.26 to 0.15 μB."]}, "run_times": {"this_property": ["Our DFT code, r²SCAN single point with density of states (40 atoms, 5×5×5 k-mesh, 800-point k-mesh for the density of states, spin-polarised): 2.6 min on 16 vCPUs (AMD EPYC)."]}}